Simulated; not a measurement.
{"formula": "K3Cd2SbO6", "space_group": "C2/m", "property": "point defect", "of": {"defect": "Dy on Cd's site"}, "method": {"name": "HSE06 supercell at one k-point, with the atoms held where r²SCAN left them after a search in PBEsol, and corrected for its size, with the 4f electrons of Dy held in the core, as many as Dy³⁺ has", "program": "VASP 6.6.1, with our DFT code for the band gap and the permittivities, and pydefect 0.10.1 for the correction", "known_error": "This sort of defect wasn't checked systematically, but donors' levels deeper than 0.1 eV were 0.3 eV from measured ones on average, and anion vacancies' 0.5 eV; any level at which the 4f shell of Dy gains or loses an electron is missing, and so is any charge that needs one."}, "notes": ["Charges from +1 to −1 were calculated, in a supercell of 60 atoms whose images lie 9.8 Å apart. There, at one mean-value k-point, away from Γ, VASP relaxed eleven defect structures with PBEsol, and then, with r²SCAN, the best at each charge that the defect held. A relaxation stops, often at its first step in the second functional, once it is predicted to gain under 4 meV more in the first or 8 meV in the second, and that gain is counted. One that runs out of steps may have up to 50 meV left. The size correction (after Kumagai and Oba) uses a static permittivity of 7.8 to 11.8 by axis.", "Only the nearest neighbours are listed, so longer bonds may be left out.", "The remaining notes are on the crystal's structure and ground state.", "The gap of an oxide of Zn, Cd, In or tetravalent Sn in r²SCAN is often half the real one."], "caution": "Some of these results are doubtful; see the notes after them.", "values": {"host_band_gap_eV": 3.33, "stable_charges": [1, 0], "transition_levels": [{"charges": "+1/0", "above_valence_band_eV": 3.28, "below_conduction_band_eV": 0.05, "kind": "shallow donor"}]}, "structure": {"cell": {"a": 5.797, "b": 10.029, "c": 6.353, "beta": 107.64}, "sites": [["K", "2a", 0, 0, 0], ["K", "4g", 0, 0.324, 0], ["Cd", "4h", 0, 0.1659, 0.5], ["Sb", "2d", 0, 0.5, 0.5], ["O", "4i", 0.2735, 0, 0.6895], ["O", "8j", 0.2084, 0.3542, 0.6859]], "relaxed_in": "r²SCAN", "starting_structure": "a calculated one from the Alexandria database"}, "ground_state": {"method": "r²SCAN", "program": "our DFT code", "energy_above_hull_meV_per_atom": 0, "magnetic_order": "none"}, "notes_on_the_results": {"notes": ["VASP then ran HSE06 on two of the defect's structures and on the perfect cell, with the atoms held. Those are the states that were stable in r²SCAN or might become so, and the hybrid hasn't tested any other charge. The valence-band top is the perfect cell's highest level, moved by r²SCAN's step from its k-point to the true top, and the gap of 3.3 eV is HSE06's by our DFT code. These values leave out spin–orbit coupling, which hardly changes the ground state's gap.", "As the Fermi level rises through the gap, the defect's charge goes from +1 to 0. (+1/0) is shallow: no deeper state of its electron was found, and a hydrogen-like model with a calculated band mass of 0.34 free-electron masses binds it by roughly 0.047 eV. No negative state was found to be stable in the gap.", "Counting from the valence-band top, the study from r²SCAN's energies, in the same gap, has (+1/0) shallow, about 0.047 eV from the conduction-band bottom by a hydrogen-like model.", "At a charge of +1, it has 6 O at 2.28 Å, where Cd had 6 O at 2.35 Å.", "In HSE06 some of the charge is in a band at a charge of 0, so that state is left out.", "The 4f electrons of Dy are held in the core, so any band edge, level or trapping that they would bring is left out. At a charge of −1 the extra electrons spread widely from each of the search's usual starting structures that settled in PBEsol, whose conduction band lies too low. So four distorted starting structures were relaxed again at a k-point where that band lies 0.87 eV higher. The lowest structure that kept those electrons localised was relaxed in r²SCAN at the usual k-point, and kept them there too.", "These further numbers aren't settled. A state at a charge of 0 isn't counted, since some of the charge is in a band. If it is counted, then by HSE06's own states, at +1 and 0, (+1/0) lies 0.39 eV inside the conduction band. The energy of so spread an electron depends on the cell. At its one k-point, the perfect crystal's lowest empty level lies 0.68 eV above the conduction-band bottom, and the electron gains up to 0.15 eV by exchange with itself.", "A shallow level's depth isn't the hybrid's own, since the model takes its mass and permittivity from the study in r²SCAN. HSE06 often makes so wide a gap too narrow, by a few tenths of an eV or, in the widest, by over 2 eV, so levels may lie further from one edge or both than is given, and one just inside the true gap may be missed."]}, "run_times": {"this_property": ["Our DFT code, r²SCAN single point (12 atoms, 60 k-points): 20 s on 4 vCPUs (Intel Xeon Platinum 8259CL).", "Our DFT code, HSE06 single point with band energies (12 atoms, 63 k-points, bands at 4 k-points): 2.4 min on 16 vCPUs (Intel Xeon).", "Our DFT code, r²SCAN single point with band energies (12 atoms, 5×5×5 k-mesh, bands at 4 k-points): 20 s on 4 vCPUs (Intel Xeon).", "Our DFT code, r²SCAN DFPT Γ-point phonons, permittivity and Born charges with their ground state (12 atoms, 100 k-points, further k-points of its own for the field's response): 39 s on 16 vCPUs (Intel Xeon).", "pydefect, finite-size charge corrections, 15 runs: 1 to 3 s each on 4 vCPUs (AMD EPYC), summing to 31 s.", "Its runs, timed or not, include those on the perfect crystal, and the semilocal search for the defect's structures."]}}